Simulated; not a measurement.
{"conductor": "RhSi (B20)", "space_group": "P2_13 (198)", "shape": "a free-standing wire along [100]", "atoms_in_the_bare_cut's_repeat": "Rh10Si10", "nominal_diameter_nm_at_r²SCAN's_lattice": 0.84, "series": ["The wires of RhSi (B20) along [100]", "Conductors' bare wires of about 0.8 nm in diameter"], "about": "The ballistic conductance counts the channels that are open along the current, with the atoms at rest. It's the most that this perfect periodic structure could pass, with ideal contacts, and isn't a resistivity: a real line conducts far less once it's longer than a mean free path, and roughness can scatter its surface's states most.", "method": "Plane-wave PAW DFT in VASP, in r²SCAN, PBEsol, RPBE and PBEsol+SOC, at 450 eV, with the datasets Si and Rh_pv, about 11 Å of vacuum and no dipole correction. The structure is r²SCAN's, and in PBEsol and RPBE it's scaled evenly to that method's own bulk volume, without being relaxed again. PBEsol+SOC adds spin–orbit coupling to PBEsol's converged potential, without further self-consistency. The self-consistent run, which gives the work function, has a Gaussian smearing of 0.06 eV, and k-points that span 60 Å or more. In its fixed potential we took the bands and their slopes at 51 k-points in r²SCAN, on a mesh that is 3 times as fine near the Fermi level. Our own script then continued each level linearly across its cell of that mesh, found the chemical potential at 300 K, and averaged the number of open channels over the electrons' energies. The bulk's values are calculated likewise, along the same direction. The nominal diameter and cross-section are those of a cylinder that holds the conductor's atoms at the bulk's mean volume for an atom. The excess energy is at 0 K, over as much of the bulk crystal as its atoms make. 1 fΩ m² is 10⁻¹⁵ Ω m², and one quantum is 77.5 µS.", "structure_found_by": "Of the round cuts of about this diameter through the crystal, we took the one that breaks the fewest bonds for its girth and keeps near the formula, by a count of bonds and not by DFT. It keeps r²SCAN's bulk lattice along its axis, in the shortest repeat. PBEsol relaxed all its atoms, both as cut and from a shaken start with no symmetry. The shaken one ended no lower, to within 7 meV, so r²SCAN then relaxed the other. Longer repeats and other packings weren't searched, so it needn't be the lowest form, and a real wire might reconstruct or break up. r²SCAN's relaxation has 0.1 eV of smearing, and k-points that span 40 Å or more. With those it also tried a start with parallel moments and one with mixed signs. No moment of 0.1 μB stayed that lowers the cell by 3 meV, so the final runs start with no spin. r²SCAN was also searched again with its final run's settings, from parallel and mixed moments, and the lowest settled state is taken if it's over 3 meV lower, in that method alone and with no further relaxation.", "tests": "Our sums gave free electrons' exact conductance within 1% in one, two and three dimensions, but they can miscount at a node or a small gap, usually upwards, unless the mesh there is very fine. Several metals' bulk conductances are within about 1% of those that a second code, our DFT code, gave by another method, and CoSi's and CuAl2's within 3%. A finer mesh moved most tested bulks' by at most about 1%. In six wires, of Cu, Ru, Mo, NiAl, CoSi and NbAs, a cutoff of 600 eV, 5 Å more vacuum or denser k-points in the self-consistent run moved r²SCAN's conductance by at most 1.3%, its excess energy by 0.2% and its work function by 0.09 eV (2%). Two other settings matter more. ", "lab_check": "The conductance hasn't been checked against measurements. The work functions missed our check, on 24 clean faces of ten elements, in films of 1.5 nm or more, against Derry, Kern and Worth's recommended values (as arXiv:1902.07811 quotes them). On average r²SCAN's were 0.28 eV (5.9%) off, PBEsol's 0.20 eV (4.2%) and RPBE's 0.41 eV (8.7%), mostly too low, where our mark was 5%. Their changes between faces were 38 to 43% off, against a mark of 35%, though about 89% had the right sign.", "results": {"r²SCAN": {"ballistic_conductance_along": {"[100]": {"in_quanta_of_2e2_over_h": 2.51, "per_area_of_the_cross_section_per_fOhm_m2": 0.355, "the_bulk's_per_fOhm_m2": 0.0956, "over_the_bulk's": 3.71, "quanta_with_the_chemical_potential_shifted_by_eV": {"-0.2": 2.82, "-0.1": 1.72, "+0.1": 2.14, "+0.2": 2.59}, "conductivity_over_the_bulk's_if_all_states_had_one_lifetime": 2.8}}, "density_of_states_at_the_chemical_potential_per_eV_and_atom_of_the_conductor": 0.412, "the_bulk's_density_of_states": 0.126, "work_function_eV": 4.68, "excess_energy_eV_per_atom": 0.687, "excess_energy_per_nominal_surface_J_m2": 1.79}, "PBEsol": {"lengths_scaled_by": 0.9973, "ballistic_conductance_along": {"[100]": {"in_quanta_of_2e2_over_h": 2.46, "per_area_of_the_cross_section_per_fOhm_m2": 0.349, "the_bulk's_per_fOhm_m2": 0.0982, "over_the_bulk's": 3.55, "quanta_with_the_chemical_potential_shifted_by_eV": {"-0.2": 2.82, "-0.1": 1.85, "+0.1": 2.12, "+0.2": 2.76}, "conductivity_over_the_bulk's_if_all_states_had_one_lifetime": 2.57}}, "density_of_states_at_the_chemical_potential_per_eV_and_atom_of_the_conductor": 0.446, "the_bulk's_density_of_states": 0.132, "work_function_eV": 4.71, "excess_energy_eV_per_atom": 0.763, "excess_energy_per_nominal_surface_J_m2": 2.0}, "RPBE": {"lengths_scaled_by": 1.0112, "ballistic_conductance_along": {"[100]": {"in_quanta_of_2e2_over_h": 2.41, "per_area_of_the_cross_section_per_fOhm_m2": 0.332, "the_bulk's_per_fOhm_m2": 0.102, "over_the_bulk's": 3.26, "quanta_with_the_chemical_potential_shifted_by_eV": {"-0.2": 2.76, "-0.1": 2.0, "+0.1": 2.16, "+0.2": 3.07}, "conductivity_over_the_bulk's_if_all_states_had_one_lifetime": 2.47}}, "density_of_states_at_the_chemical_potential_per_eV_and_atom_of_the_conductor": 0.449, "the_bulk's_density_of_states": 0.147, "work_function_eV": 4.54, "excess_energy_eV_per_atom": 0.562, "excess_energy_per_nominal_surface_J_m2": 1.43}, "PBEsol+SOC": {"lengths_scaled_by": 0.9973, "ballistic_conductance_along": {"[100]": {"in_quanta_of_2e2_over_h": 2.46, "per_area_of_the_cross_section_per_fOhm_m2": 0.349, "the_bulk's_per_fOhm_m2": 0.0955, "over_the_bulk's": 3.66, "quanta_with_the_chemical_potential_shifted_by_eV": {"-0.2": 2.78, "-0.1": 1.98, "+0.1": 2.14, "+0.2": 2.91}, "conductivity_over_the_bulk's_if_all_states_had_one_lifetime": 2.62}}, "density_of_states_at_the_chemical_potential_per_eV_and_atom_of_the_conductor": 0.451, "the_bulk's_density_of_states": 0.131}}, "agreement_on_the_conductance_per_area": {"[100]": {"range_across_methods_as_percent_of_their_mean": 6, "it_is": "above the bulk's in every method"}}, "inside_the_wire": {"about": "In r²SCAN. The shares of the conductance along [100] weigh each state by its projections on the atoms' spheres, which favour d orbitals.", "a_bond_joins_atoms_of_the_ideal_cut_within_A": 2.98, "percent_of_the_bulk's_bonds_lost": 31, "mean_change_in_a_bond's_length_percent": -1.7, "widest_distance_across_between_nuclei_A": 6.9, "percent_of_atoms_that_lost_a_bond": 80, "percent_of_the_conductance_on_those": 87}, "structure_in_r²SCAN": {"repeat_A": [[4.6857, 0.0, 0.0]], "currents'_directions": {"[100]": [1.0, 0.0, 0.0]}, "atoms_A": [["Rh", 0.794, 5.865, 7.56], ["Si", 3.098, 5.989, 8.403], ["Si", 1.556, 3.586, 7.56], ["Rh", 3.899, 3.746, 8.329], ["Rh", 1.534, 4.419, 9.893], ["Si", 3.818, 4.404, 5.887], ["Rh", 3.143, 6.743, 6.091], ["Si", 0.688, 6.802, 9.908], ["Si", 3.868, 4.557, 10.604], ["Rh", 1.475, 4.496, 5.281], ["Rh", 4.17, 8.138, 8.312], ["Si", 1.807, 8.184, 7.584], ["Si", 0.795, 6.85, 5.413], ["Rh", 3.028, 6.729, 10.594], ["Rh", 2.954, 2.198, 6.105], ["Si", 0.98, 2.126, 9.889], ["Si", 2.943, 1.352, 8.316], ["Rh", 0.607, 1.344, 7.676], ["Rh", 3.331, 2.219, 10.502], ["Si", 0.593, 2.253, 5.442]]}, "run_times": ["r²SCAN relaxation of a bulk crystal, in VASP, 2 runs (8 atoms): 53 to 181 s each on 16 vCPUs (AMD EPYC).", "r²SCAN bands of a bulk crystal, in VASP (8 atoms): 1,156 s on 32 vCPUs (Intel Xeon).", "PBEsol relaxation of a bulk crystal, in VASP, 2 runs (8 atoms): 17 to 56 s each on 16 vCPUs (AMD EPYC, Intel Xeon).", "PBEsol bands of a bulk crystal, in VASP (8 atoms): 539 s on 32 vCPUs (AMD EPYC).", "RPBE relaxation of a bulk crystal, in VASP, 2 runs (8 atoms): 51 to 68 s each on 16 vCPUs (AMD EPYC, Intel Xeon).", "RPBE bands of a bulk crystal, in VASP (8 atoms): 1,160 s on 32 vCPUs (Intel Xeon).", "PBEsol bands with spin–orbit coupling of a bulk crystal, in VASP (8 atoms): 4,425 s on 32 vCPUs (Intel Xeon).", "PBEsol relaxation of a wire, in VASP, 2 runs (20 atoms): 312 to 453 s each on 32 vCPUs (AMD EPYC).", "r²SCAN relaxation of a wire, in VASP (20 atoms): 1,092 s on 32 vCPUs (AMD EPYC).", "r²SCAN single point of a wire, in VASP, 4 runs (20 atoms): 268 to 796 s each on 32 vCPUs (AMD EPYC, Intel Xeon).", "r²SCAN bands of a wire, in VASP (20 atoms): 967 s on 32 vCPUs (Intel Xeon).", "r²SCAN single point of a bulk crystal, in VASP (8 atoms): 276 s on 16 vCPUs (AMD EPYC).", "PBEsol bands of a wire, in VASP (20 atoms): 610 s on 32 vCPUs (AMD EPYC).", "PBEsol single point of a bulk crystal, in VASP (8 atoms): 320 s on 16 vCPUs (Intel Xeon).", "RPBE bands of a wire, in VASP (20 atoms): 750 s on 32 vCPUs (AMD EPYC).", "RPBE single point of a bulk crystal, in VASP (8 atoms): 149 s on 16 vCPUs (AMD EPYC).", "PBEsol bands with spin–orbit coupling of a wire, in VASP (20 atoms): 2,232 s on 32 vCPUs (AMD EPYC)."]}